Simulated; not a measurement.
{"formula": "Y4Co7Si6", "space_group": "Im-3m", "property": "Bader charges", "method": {"name": "r²SCAN, with Bader's analysis of the density", "program": "our DFT code", "known_error": "In our tests on over 100 crystals, our DFT code's and VASP's mean charges of an element differed by 0.01 e in the median, and by about 0.3 e at most, in perchlorates, where our DFT code's match a calculation with all the electrons."}, "notes": ["Sites are numbered by element in the order of the structure's list, and are given only where an element's atoms differ by 0.05 e or more.", "A Bader charge is not an oxidation state: in a salt it's usually smaller, and in an alloy it also counts how the atoms share the space.", "Our own script averages the atoms' charges, and gives any maximum of the density on a bond between two like atoms of a non-metal or metalloid to those atoms.", "Electrons between the atoms, as in an electride, count as an atom's unless the density has a maximum there.", "The remaining notes are on the crystal's structure and ground state.", "r²SCAN puts the magnetic metals Cr, Fe and Co too low in energy beside many of their compounds, so one that has been made can seem unstable, most of all where that element is among its competing phases.", "r²SCAN can give a metal moments that are too large, or that the real one lacks, and can choose the wrong order."], "values": {"mean_charges_e": {"Y": 1.68, "Co": -0.55, "Si": -0.48}, "charges_of_unlike_sites_e": {"Co1": -0.13, "Co2": -0.62}, "mean_basin_volumes_Å3": {"Y": 13.6, "Co": 14.3, "Si": 17.0}}, "structure": {"cell": {"a": 8.004}, "sites": [["Y", "8c", 0.25, 0.25, 0.25], ["Co", "2a", 0, 0, 0], ["Co", "12d", 0.25, 0, 0.5], ["Si", "12e", 0.3443, 0, 0]], "relaxed_in": "r²SCAN", "starting_structure": "a guess, made by putting other elements into a known structure and scaling its cell"}, "ground_state": {"method": "r²SCAN", "program": "our DFT code", "energy_above_hull_meV_per_atom": 136, "magnetic_order": "ferromagnetic"}, "run_times": {"this_property": ["Our DFT code, r²SCAN single point with Bader charges (17 atoms, 8×8×8 k-mesh, spin-polarised): 22 s on 16 vCPUs (AMD EPYC)."]}}